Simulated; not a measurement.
{"formula": "Ca4MgAu5", "space_group": "P4/mmm", "property": "plasma frequency and Fermi velocity", "method": {"name": "r²SCAN", "program": "The DFT code and BoltzTraP2 26.3.1", "known_error": "In our tests on 28 metals, its plasma frequencies missed the measured ones by 13% in the median and were mostly too high, most of all in the magnets Fe and FeSn, at 1.7 and 2.6 times the measured."}, "notes": ["BoltzTraP2 interpolated the bands from 1512 irreducible k-points. The sums over the Fermi surface are at 300 K, without spin–orbit coupling. The plasma frequency is Drude's, unscreened. All electrons are taken to have one mean free path λ, which isn't calculated. Correlations that make electrons heavier are left out."], "structure": {"cell": {"a": 3.535, "c": 17.823}, "sites": [["Ca", "2g", 0, 0, 0.1887], ["Ca", "2g", 0, 0, 0.3964], ["Mg", "1a", 0, 0, 0], ["Au", "1d", 0.5, 0.5, 0.5], ["Au", "2h", 0.5, 0.5, 0.0824], ["Au", "2h", 0.5, 0.5, 0.2931]], "relaxed_in": "r²SCAN", "starting_structure": "a calculated one from the Alexandria database"}, "values": {"plasma_frequency_eV": 6.21, "rms_fermi_velocity_1e5_m_per_s": 7.39, "resistivity_times_mean_free_path_1e-16_ohm_m2": 10.7, "lowest_plasma_frequency_eV": 6.12, "highest_plasma_frequency_eV": 6.26, "resistivity_times_mean_free_path_along_best_axis_1e-16_ohm_m2": 10.6, "resistivity_times_mean_free_path_along_worst_axis_1e-16_ohm_m2": 10.8}, "ground_state": {"method": "r²SCAN", "program": "dft", "energy_above_hull_meV_per_atom": 40, "magnetic_order": "none"}, "notes_on_the_results": {"notes": ["The plasma frequency is 6.26 eV in the ab plane and 6.12 along c, with a root mean square of 6.21. On their own k-mesh, these sums have 0.60 states per eV and atom at the Fermi level.", "The resistivity times λ is 10.6 × 10⁻¹⁶ Ω m² in the ab plane and 10.8 along c, with a harmonic mean of 10.7."]}, "run_times": {"this_property": ["r²SCAN single point with band energies (10 atoms, 256 k-points, bands at 56 k-points): 23 s on 4 vCPUs (AMD EPYC).", "r²SCAN single point with band energies, 9 runs (10 atoms, 256 k-points): from 11 s (bands at 112 k-points) to 25 s (bands at 588 k-points) on 16 vCPUs (AMD EPYC), summing to 2.6 min.", "BoltzTraP2, band interpolation and Boltzmann transport, 5 runs (10 atoms, 8 bands): from 10 s (56 irreducible k-points) to 29 s (1,512 irreducible k-points) on 4 vCPUs (AMD EPYC), summing to 85 s.", "Together these used 49 vCPU-minutes."]}}